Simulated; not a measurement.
{"property": "core-level binding energies and their shifts (XPS)", "surface": "bare Cu₂O(111)", "species": "EtOH (ethanol), adsorbed whole. Its O is bonded to 1 Cu of the surface. It donates 1 hydrogen bond.", "structure_from": "r²SCAN+rVV10 in our DFT code relaxed it, after a search with a learned potential. It's the lowest structure found in which the adsorbate stays whole, and its reactions, which may lead lower, weren't searched for. In that functional it lies at -1.32 eV from the clean slab and the free adsorbate.", "series": ["Core levels after adsorption of water and the alcohols, ROH, on bare Cu₂O(111), changing the group R", "Core levels after adsorption of ethyl compounds, EtX, on bare Cu₂O(111), changing the head group X", "Core levels after adsorption of EtOH on bare oxides, changing the oxide"], "slab": "The slab was cut from the bulk crystal, with 4 trilayers, of which the lowest 2 are held. Its back is bare and relaxed. Here its cell has 33 O, 64 Cu, 2 C and 6 H in all, on 1.24 nm², which makes 0.81 of the added species per nm². This is the stoichiometric face, whose singly bonded Cu have sunk sideways, 1.6 Å from their sites, and move easily. A face without them may be more stable, and wasn't tried. The clean face is metastable, as a rearranged form of a slab of 96 atoms lies about 0.1 eV lower in r²SCAN+rVV10.", "definition": "A binding energy is the energy that takes one electron out of that atom's core shell, with the other electrons relaxed and the nuclei held, as in the main line of an X-ray photoelectron spectrum (XPS). It counts from the clean face's vacuum level, with the substrate's own lines held where they are on the clean face, as spectra are aligned in practice. A measured spectrum counts from the sample's Fermi level, and so lies several eV lower, so it's the distances between the lines here, the substrate's included, that compare with one. A shift is this line less the other, so that a positive one is a higher binding energy. Its initial-state part is the change in the depth of the shell's Kohn–Sham level without a hole, and its final-state part is the rest, which is negative where the hole is better screened. Satellites, multiplets and vibrations are left out.", "method": "Plane-wave PAW DFT in VASP 6.6.1, in r²SCAN, HSE06 and PBEsol, all on that one structure, with a cutoff of 450 eV, real-space projectors, Gaussian smearing of 0.05 eV, the Γ point, and the Coulomb kernel cut off across the vacuum. The PAW files are O, Cu, C and H. Each energy is the difference of two self-consistent total energies, with and without the hole (ΔSCF). The hole is spherical and has no spin, and the rest of the core is frozen. The runs have no spin. The electron leaves the slab. Our own classical correction turns the thin slab, with a hole in every cell, into a thick solid with one hole. It treats the hole as a charge in a layered dielectric (after Komsa and Pasquarello, Phys. Rev. Lett. 110, 095505, 2013), whose permittivity is the slab's own answer to a field in r²SCAN. With a hole the bands' fillings are held, with few or no empty bands, so VASP's warnings of too few bands and of their order are expected. The energy is minimised until a step gains under 3 meV, or for at most 16 steps (twice, if those still gain over 30), in PBEsol from the ground state's orbitals, and then in each other functional from the last one's. That aims at the state which grows out of the ground state, though where the hole pulls an empty level down, electrons can drift into it. Charges are Bader's, from critic2, and count the hole's own. They're only a rough guide to a shift, since a hole makes its atom's basin swell, and the border between two atoms of one element moves easily. So a species' gain of Bader electrons overstates what the hole draws from the slab, most of all where its atom is bonded to the surface. A bond here is a distance within about 0.4 Å of the sum of two covalent radii.", "scale": "The calculation gives only differences, so each functional is made to match one measured line of each element, which no shift depends on: O 1s at 539.9 eV in H2O gas (as given by Ozaki et al., 2016); C 1s at 290.84 eV in CH4 gas (as given by Wang and Chong, 2025); Cu 2p3/2 at 932.7 eV from the Fermi level in copper (as given by the X-Ray Data Booklet), with HSE06 made to match r²SCAN on Cu(hfac)(vtms) gas instead. ", "known_errors": "Our lab check was on OH, water and small molecules on oxides, half of them on TiO₂. r²SCAN missed 14 measured shifts between two lines of one element in one sample by 0.30 eV on average, or 11% of their mean size (HSE06 by 0.31 eV and PBEsol by 0.29 eV), and by 1.1 at most, and had the right sign in 14 of the 14 of 0.2 eV or more. It missed 4 distances between lines of unlike elements by 0.34 eV on average, or 0.16% (HSE06 by 0.26 eV and PBEsol by 0.53 eV), and by 0.5 at most. That met our own marks. It had no case like this one, with such a species on this sort of substrate, so these values' errors may be larger. A transition metal's own line in a compound is less sure: r²SCAN missed 6 measured shifts of Ti, Cr, Fe and Co between gases by 0.45 eV on average, or 18% (HSE06 by 0.30 eV). The scale of Cu is set in a metallic crystal, and carries over to other materials less well. On such scales r²SCAN's binding energies of gases were off from measurements by -0.1 to +0.1 eV for Sn, -1.2 to -0.3 eV for Ti, -1.1 to -0.3 eV for Cr, +0.3 to +0.4 eV for Fe and +0.2 to +0.9 eV for Co (at most 0.3%), and no other element was tested. A distance between such a line and another element's has that error too, and shifts between like compounds should be surer. On the molecules by which we chose the PAW files, r²SCAN's shifts differed on average from those of all-electron PySCF, whose whole core relaxes, by 0.03 eV for O (2%; 8 molecules; 0.05 eV in the final-state part alone), 0.05 eV for C (1%; 10 molecules; 0.03 eV in the final-state part alone) and 0.09 eV for Cu (16%; 3 molecules; 0.10 eV in the final-state part alone). In tests on a few insulators and semiconductors, a line moved by 0.03 eV on average and 0.16 at most with the holes twice as far apart, at the same coverage (21 holes, in PBEsol); by 0.03 eV on average and 0.10 at most with a thicker slab (9 holes, in PBEsol); by 0.01 eV on average and 0.08 at most with a finer k-mesh (15 holes, in PBEsol); by 0.03 eV on average and 0.13 at most with a cutoff of 600 eV and exact projectors (9 holes, in r²SCAN). Between our thin slabs of one compound, the distance of the substrate's own lines from each other varies by up to about 0.4 eV (0.7 in SrTiO₃). No shift of a surface species from a free molecule was checked against measurements, and such a one also has the error of the face's vacuum level. The lines are for this coverage, and include the field of the species in the other cells. In three PBEsol tests outside metals, a quarter of the coverage moved a line by 0.14 to 0.37 eV, or 14 to 27% of the species' change to the vacuum level. A line also depends on its structure: bonds 0.02 Å shorter moved one molecule's Hf 4f by 0.22 eV.", "doubts_on_the_structure": ["Its slab is in a rearranged form, 0.1 eV below that of the clean face whose lines are given here, and its energy counts from that lower one."], "substrate": {"about": "Its own lines are of a hole on one atom near the clean slab's middle, which is only 4 Å under its outermost atoms, moved by their initial-state shifts to the mean of that element's atoms there.", "binding_energy_eV": {"Cu 2p3/2": {"r²SCAN": 937.39, "HSE06": 937.46, "PBEsol": 937.4}, "O 1s": {"r²SCAN": 535.73, "HSE06": 535.67, "PBEsol": 536.01}}, "standard_deviation_of_those_atoms'_levels_in_r²SCAN_eV": {"Cu": 0.1, "O": 0.0}, "electronic_permittivity_in_the_slab's_middle_in_r²SCAN": 10.0, "change_of_the_vacuum_level_from_the_clean_face's_in_r²SCAN_eV": -0.81}, "lines": [{"line": "O 1s", "atom": "O1", "which_is": "O in EtOH, bonded to H and C, and to Cu of the surface", "atoms_like_it_with_itself": 1, "bond_lengths_ang": {"H": [0.99], "C": [1.45], "surface Cu": [1.92]}, "hydrogen_bonds": ["donated to O, 1.87 Å from the H"], "height_over_the_clean_face's_outermost_heavy_atom_ang": 1.2, "binding_energy_eV": {"r²SCAN": 538.71, "HSE06": 538.72, "PBEsol": 538.74}, "shifts": [{"from": "the substrate's own line", "eV": {"r²SCAN": 2.98, "HSE06": 3.05, "PBEsol": 2.73}, "initial-state_part_in_r²SCAN_eV": 1.12, "final-state_part_in_r²SCAN_eV": 1.86}, {"from": "free EtOH's O bonded to H and C", "eV": {"r²SCAN": -0.05, "HSE06": -0.04, "PBEsol": -0.09}, "initial-state_part_in_r²SCAN_eV": 2.5, "final-state_part_in_r²SCAN_eV": -2.55}], "in_r²SCAN": {"bader_charge_without_and_with_the_hole_e": [-1.2, -0.81], "species'_gain_of_bader_electrons_with_the_hole": 0.25, "correction_for_the_hole's_images_already_included_eV": 2.52}}, {"line": "C 1s", "atom": "C2", "which_is": "C in EtOH, bonded to 2 H, O and C", "atoms_like_it_with_itself": 1, "bond_lengths_ang": {"H": [1.09, 1.1], "O": [1.45], "C": [1.5]}, "height_over_the_clean_face's_outermost_heavy_atom_ang": 2.2, "doubt": "Its energy was slow to settle, probably as electrons drifted into a level that the hole pulls down. So every functional's value may include some or all of that transfer, and a measured line may be split, or lie higher. ", "binding_energy_eV": {"r²SCAN": 292.13, "HSE06": 292.25, "PBEsol": 292.06}, "shifts": [{"from": "free EtOH's C bonded to 2 H, O and C", "eV": {"r²SCAN": -0.21, "HSE06": -0.13, "PBEsol": -0.3}, "initial-state_part_in_r²SCAN_eV": 1.58, "final-state_part_in_r²SCAN_eV": -1.79}], "in_r²SCAN": {"bader_charge_without_and_with_the_hole_e": [0.42, -0.61], "species'_gain_of_bader_electrons_with_the_hole": 0.2, "correction_for_the_hole's_images_already_included_eV": 2.72}}, {"line": "C 1s", "atom": "C3", "which_is": "C in EtOH, bonded to 3 H and C", "atoms_like_it_with_itself": 1, "bond_lengths_ang": {"H": [1.09, 1.09, 1.1], "C": [1.5]}, "height_over_the_clean_face's_outermost_heavy_atom_ang": 2.3, "binding_energy_eV": {"r²SCAN": 290.36, "HSE06": 290.42, "PBEsol": 290.29}, "shifts": [{"from": "free EtOH's C bonded to 3 H and C", "eV": {"r²SCAN": -0.38, "HSE06": -0.32, "PBEsol": -0.47}, "initial-state_part_in_r²SCAN_eV": 1.28, "final-state_part_in_r²SCAN_eV": -1.66}], "in_r²SCAN": {"bader_charge_without_and_with_the_hole_e": [-0.01, -1.13], "species'_gain_of_bader_electrons_with_the_hole": 0.14, "correction_for_the_hole's_images_already_included_eV": 2.78}}, {"line": "Cu 2p3/2", "atom": "Cu4", "which_is": "surface Cu bonded to O, and to O of the species", "atoms_like_it_with_itself": 1, "bond_lengths_ang": {"O": [1.84], "species O": [1.92]}, "height_over_the_clean_face's_outermost_heavy_atom_ang": -0.6, "binding_energy_eV": {"r²SCAN": 937.69, "HSE06": 937.78, "PBEsol": 937.68}, "shifts": [{"from": "the substrate's own line", "eV": {"r²SCAN": 0.3, "HSE06": 0.31, "PBEsol": 0.28}, "initial-state_part_in_r²SCAN_eV": -0.2, "final-state_part_in_r²SCAN_eV": 0.5}], "in_r²SCAN": {"bader_charge_without_and_with_the_hole_e": [0.56, 1.14], "correction_for_the_hole's_images_already_included_eV": 2.19}}], "agreement_of_the_functionals": {"shifts_whose_sign_they_agree_on": 4, "shifts_whose_sign_they_disagree_on": 0, "other_shifts_within_0.1_eV_of_zero_in_one_or_more": 1, "their_mean_span": "0.14 eV, or 18% of the shifts' mean size"}, "clean_face's_top_atoms'_binding_energies_in_r²SCAN_eV": ["O bonded to 3 Cu, 0.0 Å deep: 535.11", "Cu bonded to 2 O, 0.7 Å deep: 937.66", "O bonded to 4 Cu, 1.1 Å deep: 536.13", "Cu bonded to O, 1.2 Å deep: 937.54", "O bonded to 4 Cu, 2.5 Å deep: 535.58"], "structure": {"about": "In Å, with z along the outward normal. The atoms with lines are numbered, and the rest of the species and the slab's nearest atoms follow.", "cell_ang": [[11.965, 0.0, 0.0], [-5.982, 10.362, 0.0], [0.0, 0.0, 22.0]], "atoms": ["O1 0.00 0.00 0.00", "C2 0.87 -0.65 0.97", "C3 2.11 0.19 1.12", "Cu4 0.58 0.28 -1.81", "H 1.87 1.21 1.41", "H 2.67 0.21 0.17", "H 2.77 -0.25 1.87", "H 1.10 -1.66 0.63", "H 0.31 -0.71 1.91", "H -0.84 -0.51 -0.11", "O 1.13 0.39 -3.57", "O -2.14 -1.19 -1.28", "Cu -0.74 -2.08 -2.06", "Cu -2.22 0.48 -2.01", "Cu 4.25 -0.24 -1.91", "Cu -0.40 -0.38 -4.31", "Cu -0.41 2.87 -1.95", "O 4.11 -1.91 -1.21", "Cu 2.53 -2.48 -1.88", "Cu 2.64 2.52 -1.82", "Cu 1.16 2.10 -4.29", "O 4.16 1.56 -2.28", "O 1.18 3.36 -1.23", "O 0.82 -3.06 -2.26", "Cu 2.60 -0.49 -4.27", "O -2.15 2.32 -2.27"]}, "run_times": ["the ground state of a slab in VASP, in PBEsol and then r²SCAN and then HSE06, with its answer to a field (105 atoms): 2,687 s on 16 vCPUs (AMD EPYC).", "a core hole of a slab in VASP, in PBEsol and then r²SCAN and then HSE06, 4 runs (105 atoms): 1,442 to 2,222 s each on 16 vCPUs (AMD EPYC, Intel Xeon)."]}